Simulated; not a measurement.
{"formula": "Ca5Pa3N8", "space_group": "R-3m", "property": "magnetic ground state among collinear orders", "method": {"name": "r²SCAN", "program": "dft", "known_error": "On compounds of Ce, Yb and the actinides in our tests, it told rightly whether a magnet has a net moment or is an antiferromagnet in 29 of 41, and gave moments to 30 of 43 that have no magnetic order. Its competing phases and elements may have used any of our builds. Put on one zero, their energies agreed within 0.13 meV per atom in nine of ten, but about one magnetic run in fifty ended in another state."}, "notes": ["The moments are spins alone, and a site's is that within a sphere whose radius is about 0.4 of its atom's shortest bond.", "The values with spin–orbit coupling rest on a further run, with no atom moved and the spins started along c. All the others leave it out.", "The polarisation is averaged over about 0.1 eV.", "Few compounds of Pa have been made, so a missing competing phase is likelier than usual."], "caution": "Some of these results are doubtful; see the notes after them.", "values": {"magnetic_order": "ferromagnetic", "kind_of_order_is_decided_in_this_method": false, "net_moment_μB_per_formula_unit": 0.56, "magnetisation_T": 0.026, "site_moments_μB": {"Pa": 0.09}, "spin_polarisation_at_fermi_level_percent": 52, "with_spin_orbit": {"net_spin_moment_μB_per_formula_unit": 0.45}, "without_it_on_the_same_k_points": {"net_spin_moment_μB_per_formula_unit": 0.63}, "list_of_orders": [{"order": "parallel spins", "energy_meV_per_magnetic_atom": 0}, {"order": "no moments", "energy_meV_per_magnetic_atom": 3.3}]}, "structure": {"cell": {"a": 7.069, "c": 17.011}, "sites": [["Ca", "3a", 0, 0, 0], ["Ca", "3b", 0, 0, 0.5], ["Ca", "9d", 0.5, 0, 0.5], ["Pa", "9e", 0.5, 0, 0], ["N", "6c", 0, 0, 0.2596], ["N", "18h", 0.1554, 0.8446, 0.5946]], "relaxed_in": "r²SCAN", "starting_structure": "a calculated one from the Alexandria database"}, "ground_state": {"method": "r²SCAN", "program": "dft", "energy_above_hull_meV_per_atom": 43}, "notes_on_the_results": {"notes": ["By their coarse meshes of k-points, the list's energies can be several meV off.", "The magnetic order is undecided, since no order with opposed spins was tried. The values are for parallel spins. DFT often gives a metal weak moments that the real one lacks, so this one's may not be real.", "This is the lowest state found from two collinear starts. The list's distances and energies, per Pa, are from rougher runs with fewer k-points, on the structure relaxed from parallel spins. With the two compared states relaxed and with the full k-points, the best other state lies 2.4 meV per Pa higher.", "It isn't a half-metal: the minority spin has a gap of 1.96 eV, but the Fermi level lies 0.25 eV above it. DFT can miss strong correlation in the 5f bands of protactinium, so the real states at the Fermi level may be quite different."]}}